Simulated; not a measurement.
{"formula": "Mg3CdSe4", "space_group": "P-43m", "property": "electric field gradients and quadrupole couplings", "method": {"name": "r²SCAN+rVV10", "program": "dft", "known_error": "In our tests on 74 crystals, 83 quadrupole couplings of various elements lay typically 10% from the measured ones, and within 25% four times in five, though small ones can be far off."}, "notes": ["The gradients are for atoms at rest. Vzz is the tensor's principal value of largest size. A coupling is the size of eQVzz/h, for the isotope's tabulated quadrupole moment Q (Stone, IAEA, INDC(NDS)-0833, 2021).", "The remaining notes are on the crystal's structure and ground state.", "The gap in r²SCAN+rVV10 is typically 20 to 30% too narrow, by our tests."], "structure": {"cell": {"a": 5.97}, "sites": [["Mg", "3c", 0, 0.5, 0.5], ["Cd", "1a", 0, 0, 0], ["Se", "4e", 0.2557, 0.2557, 0.2557]], "relaxed_in": "r²SCAN+rVV10", "starting_structure": "a calculated one, made by putting other elements into a structure from the Materials Project or the Crystallography Open Database and relaxing it with the learned potential PET-OMat"}, "values": {"sites": {"Mg": {"Vzz_1e21_V_per_m2": -0.21, "asymmetry": 0.0, "Vzz_axis": "along ⟨100⟩", "isotope": "25Mg", "quadrupole_coupling_size_MHz": 1.0, "highest_NQR_line_MHz": 0.3}, "Cd": {"Vzz_1e21_V_per_m2": 0.0}, "Se": {"Vzz_1e21_V_per_m2": 6.76, "asymmetry": 0.0}}}, "ground_state": {"method": "r²SCAN+rVV10", "program": "dft", "energy_above_hull_meV_per_atom": 19, "magnetic_order": "none"}, "run_times": {"this_property": ["r²SCAN+rVV10 single point with electric field gradients (8 atoms, 256 k-points): 13 s on 4 vCPUs (Intel Xeon)."]}}